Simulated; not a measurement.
{"formula": "KEuMo2O8", "space_group": "P-1", "property": "orbital make-up of the electronic states", "method": {"name": "r²SCAN, with Löwdin's projections of the states", "program": "our DFT code", "known_error": "In our tests on 61 crystals, our DFT code and VASP agreed within 0.05 eV on a centre and 1 point on a share nine times in ten, but another choice of orbitals often changes a share by 10 to 60% of itself, and typically moves a centre by 0.1 eV, or by 0.3 for an early metal's d and 0.7 for a metal's p."}, "notes": ["Our DFT code projects the states on free atoms' orbitals, made orthogonal by Löwdin's method, and our own script averages over energy, so counts and shares are approximate.", "A shell's centre is the mean energy of the middle 80% of its filled states, over all its element's atoms, and its marks are the means around their 10% and 90% points. Its count includes its share of the bonds, so a formally empty shell has one too.", "What a shell has below the lowest energy that is counted, as in the 2s bands of N, O and F, is left out, so its count can be short.", "Energies are from the valence-band top, and states are counted down to −12 eV, or −17 for K 3p. A shell may have gaps between its marks, so its centre is a mean and needn't be a level. Weight in a distant band can pull a mark far out, and the centre too.", "The shares of the highest filled and the lowest empty state are means over any states that are degenerate with them. Those within 0.3 eV can differ, since a flatter band nearby can outweigh that state.", "The rest of the states lies in shells that aren't named, such as most elements' outer s, or in no orbital, as between the atoms. Most metals' empty p shells aren't projected on, so their neighbours' counts and shares take in part of that weight.", "The d shell of Eu is wide enough to take in part of the neighbours' states, so its weight in the filled states can be too high.", "These states are calculated without spin–orbit coupling, which would split Eu 4f.", "The remaining notes are on the crystal's structure and ground state.", "r²SCAN puts Eu's filled 4f levels too high, which narrows the gap of a compound of divalent Eu or closes it, and its volume can be 5% too small. It also binds trivalent Eu too weakly, by about 0.6 eV for each Eu atom beyond its usual error, in our test against measurement.", "Beside the open 4f shell of trivalent Ce, Eu or Yb, the gap in r²SCAN usually opens at the 4f levels, and was 4 to 8 times too narrow in our tests on five oxides.", "r²SCAN can choose the wrong magnetic order, or give one to a crystal that really has none."], "caution": "The crystal's structure or ground state is in some doubt; see the notes after the results.", "values": {"filled_shells": {"K 3p": {"electrons_per_atom": 6.0, "centre_eV": -10.39, "lower_mark_eV": -10.5, "upper_mark_eV": -10.3}, "Eu 5d": {"electrons_per_atom": 1.1, "centre_eV": -3.05, "lower_mark_eV": -4.6, "upper_mark_eV": -1.0}, "Eu 4f": {"electrons_per_atom": 6.2, "centre_eV": -1.01, "lower_mark_eV": -1.8, "upper_mark_eV": -0.4}, "Mo 4d": {"electrons_per_atom": 3.4, "centre_eV": -3.73, "lower_mark_eV": -4.5, "upper_mark_eV": -2.6}, "O 2p": {"electrons_per_atom": 4.7, "centre_eV": -2.04, "lower_mark_eV": -4.2, "upper_mark_eV": -0.4}}, "shares_within_0.3_eV_of_the_valence_band_top_percent": {"O 2p": 87, "Eu 4f": 9, "Mo 4d": 1, "the rest": 2}, "shares_within_0.3_eV_of_the_conduction_band_bottom_percent": {"Eu 4f": 87, "O 2p": 10, "Mo 4d": 1, "Eu 5d": 1, "the rest": 2}, "shares_of_the_highest_filled_state_percent": {"O 2p": 88, "Eu 4f": 10, "Mo 4d": 1, "the rest": 2}, "shares_of_the_lowest_empty_state_percent": {"Eu 4f": 90, "O 2p": 6, "Mo 4d": 1, "the rest": 2}, "other_spins_edge_below_the_valence_band_top_eV": 0.08, "other_spins_edge_above_the_conduction_band_bottom_eV": 3.36, "top_and_bottom_have_opposite_spins": false}, "structure": {"cell": {"a": 5.313, "b": 6.917, "c": 10.684, "alpha": 75.92, "beta": 76.66, "gamma": 67.43}, "sites": [["K", "2i", 0.1175, 0.1941, 0.0555], ["Eu", "2i", 0.1217, 0.6858, 0.5629], ["Mo", "2i", 0.3641, 0.5619, 0.2156], ["Mo", "2i", 0.3862, 0.0699, 0.671], ["O", "2i", 0.1163, 0.5626, 0.3702], ["O", "2i", 0.1697, 0.0885, 0.8177], ["O", "2i", 0.2076, 0.014, 0.5657], ["O", "2i", 0.2501, 0.5025, 0.096], ["O", "2i", 0.303, 0.1432, 0.3039], ["O", "2i", 0.3052, 0.6295, 0.7528], ["O", "2i", 0.4108, 0.8039, 0.1542], ["O", "2i", 0.4584, 0.3125, 0.5887]], "relaxed_in": "r²SCAN", "starting_structure": "a calculated one from the Materials Project"}, "ground_state": {"method": "r²SCAN", "program": "our DFT code", "energy_above_hull_meV_per_atom": 0, "magnetic_order": "ferromagnetic", "kind_of_order_is_decided_in_this_method": false}, "notes_on_the_results": {"notes": ["The highest energy at which K 3p holds most of the states is −10.29 eV, and the next band begins 5.45 eV above that.", "The remaining notes are on the crystal's structure and ground state.", "Its Eu has a moment of about 6 μB, which marks it as trivalent, or nearly so. The real trivalent ion has no moment in its ground state, since its orbital moment, which is left out here, cancels its spin. r²SCAN also puts its one empty majority-spin 4f level at or just above the Fermi level, which closes any real gap or makes it far too narrow.", "The magnetic order is undecided, since the lowest states are too close to rank with confidence."]}, "run_times": {"this_property": ["Our DFT code, r²SCAN single point with density of states (24 atoms, 90 k-points, 648-point k-mesh for the density of states, spin-polarised): 6.4 min on 16 vCPUs (Intel Xeon)."]}}